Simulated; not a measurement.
{"formula": "Ni2CuSn", "space_group": "Fm-3m", "property": "surface energy and work function", "of": {"face": "(1 1 1)", "termination": "half a plane of Cu, with Ni at 0.85 Å beneath it as cut"}, "method": {"name": "r²SCAN on a slab", "program": "dft", "known_error": "In our r²SCAN tests, work functions were 0.2 eV too low on average and up to 0.7 (37 faces of 16 crystals), and five elements' mean surface energies within 21% of measurement; compounds' are untested."}, "notes": ["The slab has no spin, so any moment that Ni would take up at the face is left out.", "The surface stress is rough: in our test on one face of a metal, it went from 0.8 to 1.9 N/m with the mesh and the thickness.", "The cut leaves half of one plane on each side, and a face that ends in a whole plane can have very different values.", "The cut breaks 26.4 Ni–Cu (2.56 Å), 19.8 Cu–Sn (2.96 Å), 19.8 Ni–Ni (2.96 Å) and 13.2 Ni–Sn (2.56 Å) bonds per nm², for the two new faces together.", "The slab is bare and stoichiometric. A learned potential (PET-OMat) chose its cut and starting positions, from which r²SCAN relaxed it. A reconstruction may have been missed, and no other thickness was tried.", "The values leave out spin–orbit coupling.", "The remaining notes are on the crystal's structure and ground state.", "A real form can lie above another if it is made at high pressure or temperature. DFT can also misrank two forms, as r²SCAN puts rutile above anatase, and hcp Co above bcc."], "structure": {"cell": {"a": 5.916}, "sites": [["Ni", "8c", 0.25, 0.25, 0.25], ["Cu", "4a", 0, 0, 0], ["Sn", "4b", 0.5, 0.5, 0.5]], "relaxed_in": "r²SCAN", "starting_structure": "a measured one from the Crystallography Open Database", "slab": {"atoms": 40, "thickness_A": 17.1, "surface_cell": {"a": 4.18, "b": 7.25, "gamma": 90.0}}}, "values": {"surface_energy_J_per_m2": 1.65, "work_function_eV": 4.41, "tensile_surface_stress_averaged_over_directions_N_per_m": 0.2, "outer_atoms_move_out_from_slab_middle_A": {"Cu": -0.28}}, "ground_state": {"method": "r²SCAN", "program": "dft", "energy_above_hull_meV_per_atom": 39, "magnetic_order": "none"}, "notes_on_the_results": {"notes": ["Another cut of this face gives 1.67 J/m², as the mean of its two sides.", "The remaining notes are on the crystal's structure and ground state.", "Another structure of this formula, one from Alexandria in space group Pmmn, lies 7 meV per atom below the crystal."]}, "run_times": {"this_property": ["The learned potential PET-OMat, first guess at the structure, which DFT may not use (4 atoms): 7 s on 4 vCPUs (AMD EPYC).", "The learned potential PET-OMat, screening and relaxations of candidate slabs, 3 runs (at most 112 atoms): from 41 s (1 face) to 2.0 min (7 faces) on 16 vCPUs (AMD EPYC), summing to 3.5 min.", "r²SCAN relaxation in a fixed cell, 5 runs (cell with vacuum): from 20 s (20 atoms, 81 k-points, 4 steps) to 61 s (40 atoms, 45 k-points, 5 steps) on 16 vCPUs (AMD EPYC), summing to 3.1 min.", "r²SCAN single point, 6 runs: from 20 s (20 atoms, 169 k-points, cell with vacuum) to 69 s (40 atoms, 91 k-points, cell with vacuum) on 16 vCPUs (AMD EPYC), summing to 4.2 min.", "r²SCAN single point, 4 runs: from 26 s (4 atoms, 3,211 k-points) to 1.8 min (8 atoms, 1,976 k-points) on 4 vCPUs (AMD EPYC), summing to 3.5 min.", "Together these used 3.1 vCPU-hours.", "These runs were for 5 cuts of its faces together."]}}